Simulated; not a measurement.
{"formula": "Zr5AgIn4", "space_group": "P4/mmm", "property": "optical response and colour of a metal", "method": {"name": "r²SCAN", "program": "dft", "known_error": "In our tests on 21 metals, its reflectance near 633 nm missed the measured one by 4 percentage points in the median, but by 19 to 28 in copper, TiN and AuAl₂, and in an earlier test by 38 in VN."}, "notes": ["The spectrum is that of independent particles, without local fields or spin–orbit coupling. The free electrons' damping isn't calculated, but taken as 0.1 eV. The transitions between bands are smeared by 0.1 eV, and their lifetimes, which would smooth peaks and dips, are left out.", "A reflectance is a flat surface's at normal incidence, and the colour is that of its mirror reflection in daylight. They and ε are means over polarisations. The film is free-standing and has that mean ε, and the sunlight is AM1.5G. The sphere is far smaller than the wavelength, and a value for a range is a mean over photon energy.", "The lowest plasmon is taken as the first energy at which ε₁ rises through zero with an ε₂ under 2, or under 5 if that zero is sharp. The strongest peak of energy loss can lie far higher. Over 8 eV ε₁ often grazes zero, so the plasmon can be many eV wide, and another zero could have counted. Its energy hasn't been tested against measurement."], "values": {"unscreened_plasma_energy_of_free_electrons_eV": 3.95, "least_unscreened_plasma_energy_over_polarisations_eV": 2.45, "polarisation_of_plasmon_and_onset": "across c", "lowest_plasmon_eV": 13.95, "interband_onset_eV": null, "reflectance_percent": {"450 nm": 45, "550 nm": 47, "633 nm": 48, "650 nm": 48}, "permittivity_at_633_nm": {"ε1": 2.6, "ε2": 16}, "interband_ε2": {"0.5 eV": 66, "0.75 eV": 46, "1 eV": 34, "1.25 eV": 20, "1.5 eV": 16, "2 eV": 16, "3 eV": 15, "5 eV": 11}, "colour_CIELAB": {"L*": 74, "a*": 1, "b*": 1, "C*": 2}, "sunlight_absorbed_by_an_opaque_piece_percent": 45, "daylight_through_a_10_nm_film_percent": 29, "width_of_hyperbolic_range_eV": 0.0, "absorption_of_a_small_sphere_in_water_um2_per_um3": {"400 to 700 nm": 15, "700 to 1350 nm": 7.0}, "mean_interband_ε2_from_800_to_2500_nm": 34}, "structure": {"cell": {"a": 3.14, "c": 21.774}, "sites": [["Zr", "1a", 0, 0, 0], ["Zr", "2g", 0, 0, 0.2049], ["Zr", "2g", 0, 0, 0.4068], ["Ag", "1d", 0.5, 0.5, 0.5], ["In", "2h", 0.5, 0.5, 0.1022], ["In", "2h", 0.5, 0.5, 0.3061]], "relaxed_in": "r²SCAN", "starting_structure": "a calculated one from the Alexandria database"}, "ground_state": {"method": "r²SCAN", "program": "dft", "energy_above_hull_meV_per_atom": 20, "magnetic_order": "none"}, "notes_on_the_results": {"notes": ["The free electrons' plasma energy is 3.95 eV (4.5 across c and 2.5 along c). The plasmon is given for light polarised across c, where the crystal conducts best. That polarisation's ε₁ first rises through zero at 1.66 eV, but with an ε₂ of 15 that is too damped to count as a plasmon. The lowest zero that is sharp, or has little loss, is the plasmon at 13.95 eV.", "For light polarised across c, the ε₂ of the transitions between bands is already over 1 at 0.3 eV, the lowest energy that is looked at, so no onset is given. A clear window, in which it stays under 1 just above the plasmon, is looked for only where the plasmon lies under 5 eV.", "The absorption of a small sphere of it in water has no strong, clear peak between 0.5 and 5 eV, but rises to 41 μm² per μm³ by 5 eV. The sphere's plasmon needs ε₁ near −3.5 and a small ε₂.", "From 4.65 eV to 5.99 eV, ε₁ is negative for one polarisation and positive for another, and that is the widest of several such stretches. But to count as hyperbolic it has to be larger in size than ε₂ in both, and no such range is 0.05 eV wide. Within that stretch it comes nearest at 5.13 eV, where ε is −3.2 + 12i across c and 2.5 + 9.7i along c."]}, "run_times": {"this_property": ["r²SCAN single point with independent-particle optics (10 atoms, 288 k-points, 144-point k-mesh for the optics, 156 bands, k·p interpolation between the k-points): 2.0 min on 4 vCPUs (AMD EPYC)."]}}